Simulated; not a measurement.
{"material": "amorphous Al₇₉Na₂₁ oxide", "family": "silicate glasses and oxynitrides", "design": {"base": "Al", "second": "Na", "second_percent": 21, "third": null, "third_percent": 0, "fourth": null, "fourth_percent": 0, "nitrogen": 0}, "nominal_atomic_percent": {"Al": 34.5, "Na": 9.17, "O": 56.33}, "method": "One cell of this glass, which learned potentials quenched from the melt and DFT then relaxed. One cell's values scatter about the glass's. Springs kept the hot anions from pairing. So fast a quench leaves more disorder than a real glass has, and the composition may really crystallise or unmix. VASP then calculated the cells in r²SCAN+rVV10 at one k-point, without spin. A cell counts as relaxed if no force is over 0.15 eV/Å. A learned potential proposes how the ions follow a strain or a field, and directions in which it slides are pinned. That can leave one cell's modulus a fifth too high. The moduli are Voigt's averages, an upper bound. Neighbours are counted within 1.32 times the cation's usual distance to its three nearest anions, and their means are over the cations. The mean bond length averages each kind of bond's median. The formation energy is from the elements' crystals and molecules, whose runs had their own cutoff and k-meshes, with no correction. The electrons' responses are plain r²SCAN's. The spectrum is of independent electrons on a finer mesh, with the empty bands raised by HSE06's shift. Tauc's line is fitted where α is 30,000 to 200,000 per cm, and no gap is given where it ends well below the cells' lowest transitions. The index is at 633 nm, from ε∞ in a finite field, with that spectrum's dispersion.", "check_against_measurements": {"summary": "Against measurements on dense films and bulk glasses of oxides and oxynitrides, this method's mean error, and its root-mean-square error in a change, were: density 1% low and 5% (45 cases); Young's modulus 18% low and 21% (29 cases); index 1% high and 3% (34 cases); dielectric constant κ 3% low and 37% (76 cases); Tauc gap 13% low and 23% (31 cases, and 1 with no value). Over amorphous materials of all sorts, they were 1% high and 2% for 50 bond lengths, and 1% high and 13% for 53 coordination numbers. No formation energy or thermal conductivity was compared.", "properties": {"density": {"bar": "met", "least_change_taken_as_resolved": "12%"}, "Young's modulus": {"bar": "missed, with an error in a change of 21% (23% among films), against a bar of 11% and 64% for predicting no change", "least_change_taken_as_resolved": "26%"}, "refractive index": {"bar": "missed, with an error in a change of 4.1% among films, against a bar of 3.5% and 19% for predicting no change", "least_change_taken_as_resolved": "7%"}, "dielectric constant κ": {"bar": "missed, with an error in a change of 37% (45% among films), against a bar of 15% and 90% for predicting no change", "least_change_taken_as_resolved": "45%"}, "Tauc gap": {"bar": "missed, with an error in a change of 23%, against a bar of 9% and 39% for predicting no change", "least_change_taken_as_resolved": "26%"}, "mean bond length": {"bar": "missed, with an error in a change of 2.7% among films, against a bar of 2% and 22% for predicting no change", "least_change_taken_as_resolved": "4%"}, "mean coordination number": {"bar": "missed, with an error in a change of 13% (15% among films), against a bar of 10% and 69% for predicting no change", "least_change_taken_as_resolved": "17%"}}}, "atoms_in_the_cell": {"Al": 35, "Na": 9, "O": 57}, "density_g_per_cm3": 2.874, "youngs_modulus_gpa": 117.18, "mean_coordination": 4.636, "mean_bond_length_angstrom": 1.955, "formation_energy_ev_per_atom": -3.057, "bulk_modulus_gpa": 86.971, "shear_modulus_gpa": 45.937, "failures": [], "structure_from_the_learned_potential": {"cubic_cell_side_angstrom": 10.615, "positions_angstrom": {"Al": [[5.516, 6.855, 1.099], [0.505, 9.565, 5.68], [4.547, 1.971, 8.661], [5.241, 9.187, 8.394], [3.057, 2.225, 6.074], [5.697, 0.475, 5.436], [3.535, 4.588, 10.347], [10.405, 7.822, 10.176], [6.862, 0.55, 8.334], [6.526, 1.24, 0.667], [7.155, 8.797, 0.003], [2.503, 5.021, 7.6], [9.171, 6.661, 5.335], [8.689, 0.627, 4.389], [0.76, 2.414, 3.796], [9.474, 5.051, 0.159], [10.18, 4.26, 7.644], [1.153, 3.491, 1.507], [9.154, 9.843, 1.545], [1.867, 2.16, 9.034], [8.796, 2.865, 2.183], [10.364, 6.949, 2.404], [9.792, 1.295, 7.171], [1.409, 8.926, 2.894], [2.742, 6.088, 2.101], [2.933, 8.838, 0.261], [7.745, 5.442, 2.562], [5.097, 6.348, 9.032], [5.966, 6.699, 6.434], [5.304, 3.991, 6.691], [0.488, 7.273, 7.109], [1.378, 0.818, 0.88], [5.05, 5.615, 4.063], [6.358, 10.07, 2.585], [1.44, 10.065, 8.76]], "Na": [[5.803, 2.696, 3.537], [3.266, 8.209, 5.879], [6.793, 7.991, 4.048], [9.527, 1.864, 10.068], [7.98, 3.438, 5.398], [3.48, 0.531, 3.305], [1.805, 5.192, 4.781], [8.117, 6.608, 8.369], [6.955, 3.958, 9.799]], "O": [[10.318, 7.976, 5.593], [5.103, 5.277, 0.095], [5.937, 5.364, 7.706], [3.516, 3.986, 6.54], [1.72, 9.595, 4.446], [3.409, 5.69, 8.943], [7.602, 7.006, 5.971], [6.211, 8.506, 1.63], [9.662, 2.934, 6.686], [1.677, 1.842, 2.341], [1.562, 2.087, 5.267], [5.573, 9.864, 4.181], [9.849, 0.179, 5.712], [10.312, 0.355, 0.952], [0.842, 4.064, 3.212], [8.923, 8.514, 0.233], [5.528, 0.936, 2.05], [1.272, 3.874, 8.149], [0.548, 0.961, 8.253], [10.175, 7.304, 8.565], [3.58, 5.225, 3.32], [4.935, 6.988, 5.091], [6.865, 9.492, 9.002], [5.798, 2.636, 7.625], [10.323, 8.719, 2.443], [6.11, 6.095, 2.703], [4.415, 1.646, 5.154], [10.017, 5.631, 6.485], [8.159, 10.072, 3.157], [1.129, 2.501, 10.611], [3.101, 1.531, 7.71], [4.001, 9.126, 9.56], [1.312, 8.697, 10.02], [9.24, 4.578, 9.118], [5.887, 4.482, 5.133], [3.662, 7.327, 1.147], [2.285, 0.457, 9.961], [9.039, 6.405, 3.505], [7.697, 2.478, 0.862], [1.485, 7.073, 2.89], [5.564, 10.525, 7.176], [7.516, 10.414, 0.799], [2.299, 4.799, 0.952], [7.258, 1.255, 5.142], [2.327, 9.791, 1.667], [10.535, 6.423, 0.702], [5.793, 1.214, 9.677], [7.828, 3.866, 3.219], [6.246, 7.288, 10.067], [1.276, 9.122, 7.237], [9.637, 1.856, 3.471], [7.993, 5.597, 0.871], [3.56, 3.009, 9.66], [8.449, 1.041, 8.218], [9.977, 3.748, 1.209], [5.088, 7.64, 7.653], [1.953, 6.404, 6.727]]}}, "structure_relaxed_by_dft": {"cubic_cell_side_angstrom": 10.603, "positions_angstrom": {"Al": [[5.514, 6.847, 1.101], [0.513, 9.556, 5.678], [4.531, 1.956, 8.659], [5.235, 9.176, 8.381], [3.054, 2.225, 6.064], [5.682, 0.469, 5.419], [3.527, 4.583, 10.338], [10.396, 7.812, 10.163], [6.844, 0.565, 8.305], [6.509, 1.233, 0.661], [7.148, 8.787, 10.597], [2.506, 5.014, 7.587], [9.161, 6.66, 5.328], [8.68, 0.618, 4.388], [0.753, 2.422, 3.796], [9.465, 5.046, 0.158], [10.167, 4.255, 7.63], [1.147, 3.493, 1.502], [9.146, 9.833, 1.542], [1.861, 2.161, 9.018], [8.782, 2.855, 2.177], [10.353, 6.941, 2.404], [9.78, 1.291, 7.162], [1.415, 8.919, 2.895], [2.738, 6.08, 2.102], [2.936, 8.828, 0.268], [7.731, 5.434, 2.558], [5.088, 6.344, 9.024], [5.956, 6.689, 6.43], [5.313, 3.969, 6.69], [0.49, 7.263, 7.099], [1.381, 0.829, 0.876], [5.045, 5.596, 4.061], [6.349, 10.053, 2.577], [1.443, 10.053, 8.756]], "Na": [[5.783, 2.696, 3.522], [3.266, 8.21, 5.876], [6.777, 7.982, 4.044], [9.509, 1.865, 10.055], [7.979, 3.414, 5.373], [3.485, 0.544, 3.281], [1.81, 5.203, 4.768], [8.105, 6.599, 8.354], [6.944, 3.975, 9.817]], "O": [[10.313, 7.97, 5.584], [5.093, 5.272, 0.107], [5.927, 5.349, 7.701], [3.525, 3.973, 6.543], [1.73, 9.591, 4.445], [3.404, 5.683, 8.935], [7.594, 6.999, 5.968], [6.208, 8.491, 1.624], [9.651, 2.929, 6.673], [1.673, 1.85, 2.342], [1.554, 2.099, 5.267], [5.559, 9.844, 4.168], [9.833, 0.172, 5.711], [10.302, 0.365, 0.956], [0.822, 4.072, 3.205], [8.915, 8.502, 0.235], [5.512, 0.932, 2.046], [1.271, 3.868, 8.136], [0.545, 0.957, 8.247], [10.162, 7.303, 8.553], [3.578, 5.204, 3.311], [4.924, 6.97, 5.087], [6.856, 9.492, 8.987], [5.798, 2.607, 7.622], [10.316, 8.711, 2.437], [6.102, 6.092, 2.705], [4.408, 1.647, 5.14], [10.007, 5.627, 6.477], [8.152, 10.057, 3.153], [1.132, 2.504, 10.597], [3.092, 1.527, 7.697], [4.004, 9.113, 9.557], [1.314, 8.69, 10.018], [9.231, 4.57, 9.105], [5.884, 4.462, 5.128], [3.657, 7.321, 1.152], [2.288, 0.464, 9.948], [9.027, 6.397, 3.502], [7.681, 2.47, 0.856], [1.487, 7.066, 2.893], [5.554, 10.502, 7.152], [7.504, 10.401, 0.802], [2.293, 4.797, 0.952], [7.245, 1.245, 5.131], [2.329, 9.786, 1.666], [10.526, 6.415, 0.699], [5.774, 1.196, 9.665], [7.813, 3.857, 3.207], [6.242, 7.278, 10.05], [1.284, 9.111, 7.235], [9.621, 1.853, 3.473], [7.983, 5.59, 0.867], [3.555, 3.008, 9.646], [8.44, 1.04, 8.208], [9.959, 3.735, 1.199], [5.086, 7.626, 7.648], [1.956, 6.397, 6.714]]}}, "run_times": ["melt and quench on the learned potential PET-MAD-S 1.6 (with VASP's single points, to correct its pressure), 6 runs (100 to 101 atoms): 4,866 to 6,395 s each on 4 vCPUs (AMD EPYC, Intel Xeon).", "r²SCAN+rVV10 relaxation in VASP, 6 runs (100 to 101 atoms): 320 to 614 s each on 16 vCPUs (AMD EPYC, Intel Xeon).", "r²SCAN response to a field in VASP, 4 runs (100 to 101 atoms): 1,049 to 1,581 s each on 16 vCPUs (AMD EPYC).", "r²SCAN+rVV10 force constants in VASP, 4 runs (100 to 101 atoms): 866 to 1,132 s each on 16 vCPUs (AMD EPYC).", "r²SCAN+rVV10 elastic constants in VASP, 6 runs (100 to 101 atoms): 1,191 to 2,320 s each on 16 vCPUs (AMD EPYC, Intel Xeon).", "HSE06 levels in VASP, 4 runs (100 to 101 atoms): 139 to 165 s each on 16 vCPUs (AMD EPYC).", "r²SCAN optical spectrum in VASP, 4 runs (100 to 101 atoms): 482 to 588 s each on 16 vCPUs (AMD EPYC)."]}